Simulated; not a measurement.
{"material": "amorphous B₀.₈Mg₀.₂O₁.₄ on InAs", "family": "amorphous insulators on silicon, germanium and other cubic channels", "design": {"channel": "InAs", "host": "B", "guest": "Mg", "share": 0.2, "nitrogen": 0}, "what": "one periodic stack of amorphous B₀.₈Mg₀.₂O₁.₄ and InAs(001), with two interfaces", "formula": "In48Mg16As40B64O124", "method": "A stack is periodic, with two abrupt interfaces on InAs(001), and has no native oxide, interlayer, hydrogen or fixed charge. Both of the channel's faces end in In. The insulator has just enough extra anions to take the electrons of the faces' cut bonds. The insulator was melted and quenched between the faces by the learned potential PET-MAD, with every mass set to 25 u, under restraints that keep the channel whole, its back bonds free of anions, the anions apart and the film unpolarised. Then r²SCAN relaxed it for up to about eight steps at one k-point, with the channel's inner planes held, and lined up the two sides by the potentials at their atoms. The insulator's edges are medians over 6 cells of the glass alone, which PET-MAD quenched and r²SCAN relaxed. They are from PBE0 with 1/ε∞ of exact exchange, in one snapshot of PET-MAD's zero-point and 300 K vibrations. The channel's edges are HSE06's at r²SCAN's lattice, with the valence edge raised as spin–orbit coupling raises r²SCAN's. The code is our DFT code, but for the channel's lattice and spin–orbit shift and the glass's ε∞, which are VASP's.", "check_against_measurements": {"summary": "This method failed its check, against internal photoemission from one group on 12 channels and photoemission from seven groups on silicon. Between channels, a change in the insulator's conduction edge over the channel's valence edge was 0.68 eV off (root mean square), where 0.5 was allowed and predicting no change gives 0.70. A change of insulator was 0.69 eV off for electrons, against 0.64, and 0.87 for holes, against 0.92. Without silica, both were about twice as far off as predicting no change. Against internal photoemission, the conduction edges of insulators other than silica lay 0.5 eV too low on silicon, on average, and 0.5 eV too high on germanium. Barriers for holes were 0.7 eV too high on average, and Al₂O₃'s and HfO₂'s on silicon 0.9 to 2.3 eV too high. Nine of the alloy channels weren't compared, SiGe among them. The channel's gap, which the barrier for electrons subtracts, is unchecked, as are the density, the permittivity and the bonds.", "properties": {}}, "caveats": ["The potential feels no long-range field, and it sets where the ions near the interface end up, and so the interface's dipole. Melting eight pairs again in r²SCAN moved their mean barriers by up to 0.7 eV, and the standard errors leave that out.", "A stack has a gap if r²SCAN gives it over 0.3 eV at its one k-point. The others are averaged in, and the mean is unsound if they are the majority.", "By our own rule, a cell is partly crystallised if its cations' strongest Bragg peak is over half a perfect crystal's. Glassy ones have 0.15 to 0.4 of it, and some lie between.", "The hybrid's gaps of these glasses can miss those of real films by about 2 eV either way. Silica's is 9.9 eV against a measured 8.9 (Afanas'ev and Stesmans, 2000)."], "this_stack": {"electron_barrier_ev": 5.728, "hole_barrier_ev": 2.978, "r2scan_gap_at_one_k_point_ev": 0.779}, "mean_of_all_stacks": {"electron_barrier_ev": 4.958, "hole_barrier_ev": 3.749, "percent_with_a_gap": 100.0}, "partly_crystallised": false, "strongest_bragg_peak_of_the_cations": 0.133, "mean_atom_of_the_channel_faces": {"bonds_to_insulator_anions": 2.375, "bonds_to_insulator_cations": 0.188, "bonds_along_the_face": 0.0, "share_with_under_four_bonds": 0.0}, "largest_force_left_ev_angstrom": 0.079, "quench_ps": 14.1, "structure_from_learned_potential": {"lattice_angstrom": [[12.219, 0.0, 0.0], [0.0, 12.219, 0.0], [0.0, 0.0, 35.221]], "sites_fractional": [["In", 0.9942, 0.0342, 0.4287], ["In", 0.2903, 0.2786, 0.428], ["In", 0.994, 0.4479, 0.4292], ["In", 0.214, 0.7181, 0.4274], ["In", 0.5489, 0.0302, 0.4362], ["In", 0.7729, 0.2699, 0.4305], ["In", 0.4952, 0.4909, 0.439], ["In", 0.7781, 0.747, 0.4368], ["As", 0.1382, 0.3641, 0.3841], ["As", 0.3957, 0.1232, 0.3925], ["As", 0.1217, 0.8854, 0.393], ["As", 0.3817, 0.6283, 0.3936], ["As", 0.6254, 0.3831, 0.3921], ["As", 0.867, 0.1354, 0.3826], ["As", 0.6393, 0.8734, 0.3948], ["As", 0.8882, 0.6172, 0.3916], ["In", 0.003, 0.2512, 0.3434], ["In", 0.2578, 0.0027, 0.3487], ["In", 0.9995, 0.7512, 0.3476], ["In", 0.2554, 0.506, 0.3464], ["In", 0.506, 0.2555, 0.347], ["In", 0.7462, 0.9958, 0.3458], ["In", 0.5046, 0.7574, 0.349], ["In", 0.7525, 0.506, 0.3481], ["As", 0.125, 0.125, 0.3035], ["As", 0.375, 0.375, 0.3035], ["As", 0.125, 0.625, 0.3035], ["As", 0.375, 0.875, 0.3035], ["As", 0.625, 0.125, 0.3035], ["As", 0.875, 0.375, 0.3035], ["As", 0.625, 0.625, 0.3035], ["As", 0.875, 0.875, 0.3035], ["In", 0.0, 0.0, 0.2602], ["In", 0.25, 0.25, 0.2602], ["In", 0.0, 0.5, 0.2602], ["In", 0.25, 0.75, 0.2602], ["In", 0.5, 0.0, 0.2602], ["In", 0.75, 0.25, 0.2602], ["In", 0.5, 0.5, 0.2602], ["In", 0.75, 0.75, 0.2602], ["As", 0.125, 0.375, 0.2168], ["As", 0.375, 0.125, 0.2168], ["As", 0.125, 0.875, 0.2168], ["As", 0.375, 0.625, 0.2168], ["As", 0.625, 0.375, 0.2168], ["As", 0.875, 0.125, 0.2168], ["As", 0.625, 0.875, 0.2168], ["As", 0.875, 0.625, 0.2168], ["In", 0.0, 0.25, 0.1735], ["In", 0.25, 0.0, 0.1735], ["In", 0.0, 0.75, 0.1735], ["In", 0.25, 0.5, 0.1735], ["In", 0.5, 0.25, 0.1735], ["In", 0.75, 0.0, 0.1735], ["In", 0.5, 0.75, 0.1735], ["In", 0.75, 0.5, 0.1735], ["As", 0.125, 0.125, 0.1301], ["As", 0.375, 0.375, 0.1301], ["As", 0.125, 0.625, 0.1301], ["As", 0.375, 0.875, 0.1301], ["As", 0.625, 0.125, 0.1301], ["As", 0.875, 0.375, 0.1301], ["As", 0.625, 0.625, 0.1301], ["As", 0.875, 0.875, 0.1301], ["In", 0.9968, 0.0039, 0.0866], ["In", 0.2396, 0.2586, 0.0875], ["In", 0.0032, 0.4957, 0.0867], ["In", 0.2489, 0.7525, 0.0889], ["In", 0.5019, 0.0008, 0.0869], ["In", 0.7618, 0.2399, 0.0882], ["In", 0.5044, 0.4975, 0.0895], ["In", 0.7484, 0.7542, 0.087], ["As", 0.1172, 0.369, 0.0389], ["As", 0.3728, 0.1363, 0.047], ["As", 0.1386, 0.8902, 0.0459], ["As", 0.3753, 0.6205, 0.049], ["As", 0.6375, 0.3744, 0.0494], ["As", 0.8756, 0.1226, 0.0398], ["As", 0.6286, 0.8819, 0.0432], ["As", 0.8697, 0.6195, 0.0458], ["In", 0.9977, 0.2364, 0.99], ["In", 0.2811, 0.003, 0.0006], ["In", 0.0199, 0.7382, 0.0173], ["In", 0.2508, 0.5039, 0.0047], ["In", 0.5012, 0.2636, 0.0086], ["In", 0.733, 0.0137, 0.9956], ["In", 0.4981, 0.7444, 0.0081], ["In", 0.7363, 0.4997, 0.0012], ["B", 0.4331, 0.8019, 0.7528], ["O", 0.6918, 0.3663, 0.6652], ["Mg", 0.4902, 0.5164, 0.6944], ["B", 0.2237, 0.9648, 0.8727], ["O", 0.8498, 0.1013, 0.4972], ["O", 0.2918, 0.5791, 0.7729], ["O", 0.221, 0.0697, 0.8617], ["B", 0.2411, 0.8775, 0.7563], ["O", 0.3221, 0.9081, 0.8729], ["O", 0.326, 0.5101, 0.7066], ["O", 0.186, 0.6853, 0.4951], ["O", 0.6281, 0.0312, 0.7599], ["O", 0.4763, 0.1279, 0.7257], ["B", 0.306, 0.5451, 0.7399], ["B", 0.2795, 0.2197, 0.5153], ["Mg", 0.9968, 0.0043, 0.796], ["Mg", 0.2963, 0.6835, 0.8146], ["O", 0.1061, 0.5473, 0.5939], ["B", 0.5555, 0.0805, 0.7417], ["O", 0.6693, 0.8886, 0.8726], ["B", 0.8068, 0.1434, 0.6732], ["B", 0.9826, 0.7545, 0.9192], ["B", 0.7864, 0.0598, 0.8333], ["B", 0.125, 0.052, 0.9487], ["O", 0.1713, 0.9462, 0.7401], ["B", 0.9617, 0.0401, 0.6485], ["B", 0.8598, 0.3357, 0.8723], ["O", 0.3455, 0.8603, 0.742], ["B", 0.5764, 0.0051, 0.5169], ["B", 0.0946, 0.0256, 0.7283], ["B", 0.1935, 0.7301, 0.5328], ["O", 0.0425, 0.7544, 0.9541], ["O", 0.7463, 0.5496, 0.6521], ["O", 0.944, 0.9426, 0.6665], ["B", 0.1391, 0.6867, 0.9553], ["Mg", 0.1157, 0.6391, 0.8781], ["B", 0.7421, 0.0804, 0.488], ["B", 0.6286, 0.1402, 0.6377], ["O", 0.8898, 0.9058, 0.4483], ["B", 0.2957, 0.0843, 0.5653], ["B", 0.6457, 0.5849, 0.6347], ["O", 0.0382, 0.8643, 0.8121], ["B", 0.4305, 0.8564, 0.9492], ["O", 0.0259, 0.0426, 0.6162], ["O", 0.6873, 0.6129, 0.9287], ["B", 0.5585, 0.7476, 0.8019], ["O", 0.5128, 0.7797, 0.7271], ["O", 0.6031, 0.8634, 0.597], ["O", 0.6587, 0.6488, 0.4626], ["B", 0.2614, 0.4928, 0.8634], ["Mg", 0.3589, 0.6306, 0.9171], ["B", 0.9486, 0.1499, 0.8605], ["O", 0.5066, 0.5317, 0.9228], ["O", 0.1208, 0.1326, 0.9753], ["B", 0.3232, 0.876, 0.5623], ["B", 0.2381, 0.1979, 0.7788], ["O", 0.1582, 0.4864, 0.8787], ["O", 0.9164, 0.133, 0.6616], ["O", 0.2661, 0.315, 0.5359], ["O", 0.9649, 0.6618, 0.9012], ["B", 0.972, 0.4775, 0.6756], ["O", 0.3475, 0.5006, 0.9556], ["B", 0.6752, 0.7772, 0.859], ["O", 0.8512, 0.0917, 0.8658], ["B", 0.618, 0.7502, 0.7372], ["Mg", 0.1955, 0.4902, 0.6694], ["B", 0.6084, 0.628, 0.5675], ["O", 0.035, 0.1054, 0.8433], ["O", 0.1083, 0.5866, 0.4465], ["O", 0.8609, 0.3873, 0.456], ["O", 0.6928, 0.7293, 0.7102], ["B", 0.9382, 0.8336, 0.6621], ["O", 0.5003, 0.9962, 0.4897], ["B", 0.5083, 0.4925, 0.5333], ["B", 0.4261, 0.9391, 0.883], ["B", 0.5188, 0.2169, 0.9023], ["O", 0.9965, 0.0342, 0.7436], ["O", 0.858, 0.7702, 0.493], ["O", 0.6587, 0.4972, 0.8798], ["B", 0.0539, 0.2562, 0.5474], ["O", 0.0519, 0.2102, 0.5837], ["O", 0.589, 0.1237, 0.9833], ["B", 0.6126, 0.9778, 0.8567], ["O", 0.5007, 0.9827, 0.8581], ["B", 0.2128, 0.173, 0.705], ["O", 0.2791, 0.1427, 0.5958], ["O", 0.4567, 0.9267, 0.9202], ["O", 0.0753, 0.5269, 0.5102], ["O", 0.7306, 0.7862, 0.956], ["O", 0.7276, 0.9875, 0.585], ["O", 0.1096, 0.7097, 0.5565], ["O", 0.8366, 0.0416, 0.801], ["O", 0.1566, 0.6418, 0.6706], ["Mg", 0.7931, 0.0321, 0.7445], ["B", 0.6111, 0.0062, 0.5871], ["B", 0.2588, 0.3106, 0.8338], ["B", 0.1033, 0.2271, 0.48], ["O", 0.2815, 0.7918, 0.5398], ["B", 0.043, 0.9358, 0.9037], ["O", 0.2285, 0.2148, 0.4797], ["O", 0.5569, 0.5217, 0.5652], ["B", 0.7703, 0.4461, 0.6653], ["O", 0.9334, 0.0764, 0.558], ["B", 0.0558, 0.6639, 0.6614], ["O", 0.5099, 0.391, 0.9701], ["O", 0.3241, 0.1296, 0.5296], ["B", 0.8988, 0.8715, 0.4849], ["O", 0.2025, 0.6775, 0.9254], ["B", 0.0677, 0.4138, 0.5104], ["O", 0.3083, 0.4024, 0.8477], ["B", 0.6354, 0.6153, 0.4974], ["O", 0.0428, 0.3673, 0.5447], ["O", 0.5393, 0.5313, 0.7477], ["O", 0.0854, 0.3541, 0.4785], ["O", 0.6894, 0.0006, 0.5078], ["Mg", 0.0578, 0.3712, 0.8903], ["O", 0.1725, 0.2572, 0.8523], ["O", 0.8005, 0.8025, 0.5884], ["O", 0.55, 0.5798, 0.6508], ["O", 0.2627, 0.2247, 0.6755], ["O", 0.07, 0.1906, 0.5173], ["O", 0.4421, 0.7451, 0.9469], ["Mg", 0.8493, 0.6642, 0.6251], ["B", 0.1958, 0.4803, 0.5913], ["O", 0.6397, 0.7414, 0.7759], ["O", 0.0622, 0.4302, 0.6871], ["O", 0.6748, 0.057, 0.8412], ["B", 0.9104, 0.0389, 0.5231], ["Mg", 0.1995, 0.246, 0.6233], ["O", 0.1312, 0.9044, 0.8836], ["O", 0.6826, 0.6437, 0.5316], ["O", 0.5812, 0.7433, 0.8398], ["O", 0.4117, 0.8958, 0.9855], ["Mg", 0.7836, 0.8782, 0.9145], ["O", 0.7725, 0.1467, 0.7084], ["B", 0.5565, 0.1412, 0.9473], ["O", 0.901, 0.4375, 0.875], ["Mg", 0.6257, 0.3637, 0.852], ["O", 0.3693, 0.3981, 0.4551], ["Mg", 0.8152, 0.5771, 0.8879], ["O", 0.2171, 0.4094, 0.6203], ["B", 0.7227, 0.8776, 0.5895], ["O", 0.5066, 0.2835, 0.875], ["O", 0.7619, 0.7249, 0.8707], ["O", 0.5626, 0.2209, 0.6541], ["O", 0.782, 0.0185, 0.9416], ["O", 0.8405, 0.7787, 0.6708], ["B", 0.1215, 0.596, 0.4843], ["O", 0.7968, 0.8865, 0.7261], ["O", 0.1502, 0.6408, 0.9907], ["O", 0.7601, 0.2928, 0.8723], ["O", 0.8719, 0.4219, 0.6771], ["O", 0.6181, 0.156, 0.9146], ["B", 0.1533, 0.1417, 0.8392], ["O", 0.3168, 0.5916, 0.8639], ["O", 0.7373, 0.1428, 0.6417], ["O", 0.8346, 0.4658, 0.9557], ["O", 0.4561, 0.1834, 0.9356], ["O", 0.847, 0.2669, 0.9548], ["O", 0.6883, 0.138, 0.4599], ["O", 0.9666, 0.5881, 0.6614], ["O", 0.6781, 0.6305, 0.6003], ["O", 0.5075, 0.3616, 0.6905], ["Mg", 0.8324, 0.7125, 0.5443], ["O", 0.2686, 0.4918, 0.5612], ["O", 0.0374, 0.0314, 0.9241], ["B", 0.1209, 0.7976, 0.8108], ["B", 0.4547, 0.4669, 0.9508], ["O", 0.6122, 0.4132, 0.8002], ["O", 0.1411, 0.7048, 0.8313], ["O", 0.5233, 0.709, 0.5652], ["O", 0.1711, 0.1282, 0.7986], ["O", 0.4483, 0.7625, 0.791], ["O", 0.9508, 0.2546, 0.8749], ["B", 0.7774, 0.8049, 0.7037], ["O", 0.0065, 0.3699, 0.9462], ["Mg", 0.781, 0.1637, 0.9143], ["O", 0.5714, 0.065, 0.6179], ["B", 0.5125, 0.8068, 0.5815], ["O", 0.2728, 0.9727, 0.5623], ["B", 0.576, 0.47, 0.7732], ["O", 0.0219, 0.7697, 0.6495], ["B", 0.592, 0.3218, 0.6701], ["B", 0.6148, 0.5428, 0.9099], ["B", 0.8926, 0.3714, 0.9503], ["O", 0.4148, 0.8601, 0.5839], ["O", 0.2953, 0.2752, 0.7995], ["B", 0.0494, 0.6266, 0.574], ["O", 0.4277, 0.4174, 0.5311], ["O", 0.9392, 0.6339, 0.5765], ["O", 0.2199, 0.8166, 0.7886], ["B", 0.6844, 0.6888, 0.9583], ["O", 0.5497, 0.0195, 0.5538], ["O", 0.0602, 0.1746, 0.4488], ["B", 0.0035, 0.1062, 0.5859], ["O", 0.2122, 0.9834, 0.9491], ["O", 0.9539, 0.8608, 0.9075], ["B", 0.3227, 0.4087, 0.543], ["O", 0.1337, 0.0968, 0.7004], ["O", 0.6384, 0.644, 0.9915], ["O", 0.2527, 0.2009, 0.7409], ["O", 0.5467, 0.5374, 0.4983], ["Mg", 0.4211, 0.2227, 0.6869], ["O", 0.9449, 0.9358, 0.5131]]}, "structure_after_r2scan": {"lattice_angstrom": [[12.219, 0.0, 0.0], [0.0, 12.219, 0.0], [0.0, 0.0, 35.221]], "sites_fractional": [["In", 0.9925, 0.016, 0.4329], ["In", 0.2761, 0.2628, 0.4296], ["In", 0.9899, 0.4393, 0.4284], ["In", 0.2104, 0.7055, 0.4305], ["In", 0.5366, 0.0187, 0.4312], ["In", 0.7663, 0.2572, 0.43], ["In", 0.4887, 0.4871, 0.4322], ["In", 0.7665, 0.7285, 0.4407], ["As", 0.1337, 0.3569, 0.3837], ["As", 0.3866, 0.1182, 0.3907], ["As", 0.12, 0.874, 0.3949], ["As", 0.3773, 0.6315, 0.3916], ["As", 0.6246, 0.3738, 0.3904], ["As", 0.87, 0.1221, 0.3853], ["As", 0.6415, 0.8636, 0.3949], ["As", 0.8836, 0.612, 0.3928], ["In", 0.9966, 0.2449, 0.3443], ["In", 0.2504, 0.9958, 0.349], ["In", 0.9955, 0.747, 0.3486], ["In", 0.2521, 0.5017, 0.3478], ["In", 0.5006, 0.251, 0.3468], ["In", 0.7446, 0.9925, 0.3465], ["In", 0.5045, 0.7576, 0.3486], ["In", 0.7499, 0.5024, 0.3483], ["As", 0.125, 0.125, 0.3035], ["As", 0.375, 0.375, 0.3035], ["As", 0.125, 0.625, 0.3035], ["As", 0.375, 0.875, 0.3035], ["As", 0.625, 0.125, 0.3035], ["As", 0.875, 0.375, 0.3035], ["As", 0.625, 0.625, 0.3035], ["As", 0.875, 0.875, 0.3035], ["In", 0.0, 0.0, 0.2602], ["In", 0.25, 0.25, 0.2602], ["In", 0.0, 0.5, 0.2602], ["In", 0.25, 0.75, 0.2602], ["In", 0.5, 0.0, 0.2602], ["In", 0.75, 0.25, 0.2602], ["In", 0.5, 0.5, 0.2602], ["In", 0.75, 0.75, 0.2602], ["As", 0.125, 0.375, 0.2168], ["As", 0.375, 0.125, 0.2168], ["As", 0.125, 0.875, 0.2168], ["As", 0.375, 0.625, 0.2168], ["As", 0.625, 0.375, 0.2168], ["As", 0.875, 0.125, 0.2168], ["As", 0.625, 0.875, 0.2168], ["As", 0.875, 0.625, 0.2168], ["In", 0.0, 0.25, 0.1735], ["In", 0.25, 0.0, 0.1735], ["In", 0.0, 0.75, 0.1735], ["In", 0.25, 0.5, 0.1735], ["In", 0.5, 0.25, 0.1735], ["In", 0.75, 0.0, 0.1735], ["In", 0.5, 0.75, 0.1735], ["In", 0.75, 0.5, 0.1735], ["As", 0.125, 0.125, 0.1301], ["As", 0.375, 0.375, 0.1301], ["As", 0.125, 0.625, 0.1301], ["As", 0.375, 0.875, 0.1301], ["As", 0.625, 0.125, 0.1301], ["As", 0.875, 0.375, 0.1301], ["As", 0.625, 0.625, 0.1301], ["As", 0.875, 0.875, 0.1301], ["In", 0.9963, 0.0044, 0.0857], ["In", 0.2361, 0.2607, 0.0864], ["In", 0.9962, 0.5014, 0.0847], ["In", 0.2465, 0.7543, 0.0882], ["In", 0.5002, 0.003, 0.086], ["In", 0.7634, 0.2373, 0.0871], ["In", 0.5001, 0.5014, 0.0891], ["In", 0.7505, 0.7506, 0.0853], ["As", 0.1104, 0.3695, 0.0371], ["As", 0.368, 0.1371, 0.0451], ["As", 0.1349, 0.8884, 0.0434], ["As", 0.3719, 0.6234, 0.0469], ["As", 0.6349, 0.3756, 0.0504], ["As", 0.8706, 0.1166, 0.0371], ["As", 0.6243, 0.88, 0.042], ["As", 0.8555, 0.6112, 0.0402], ["In", 0.9865, 0.2365, 0.9875], ["In", 0.2734, 0.0056, 0.9978], ["In", 0.0103, 0.7352, 0.017], ["In", 0.2451, 0.5064, 0.0034], ["In", 0.4967, 0.2707, 0.0081], ["In", 0.7252, 0.0054, 0.9913], ["In", 0.4863, 0.7529, 0.0044], ["In", 0.6905, 0.4867, 0.9914], ["B", 0.3997, 0.7818, 0.7491], ["O", 0.666, 0.3285, 0.6703], ["Mg", 0.4603, 0.4759, 0.695], ["B", 0.1998, 0.9646, 0.8704], ["O", 0.8169, 0.0955, 0.4986], ["O", 0.2598, 0.5769, 0.7679], ["O", 0.193, 0.0689, 0.8588], ["B", 0.2096, 0.8619, 0.7528], ["O", 0.2987, 0.9097, 0.8691], ["O", 0.2974, 0.4741, 0.7073], ["O", 0.1742, 0.6592, 0.5001], ["O", 0.6108, 0.9671, 0.7566], ["O", 0.4632, 0.0718, 0.7228], ["B", 0.2752, 0.527, 0.7376], ["B", 0.2648, 0.1846, 0.5215], ["Mg", 0.9694, 0.9966, 0.7954], ["Mg", 0.2691, 0.6762, 0.8111], ["O", 0.0764, 0.5166, 0.5946], ["B", 0.5408, 0.0219, 0.7387], ["O", 0.6446, 0.9021, 0.8663], ["B", 0.7705, 0.1019, 0.6684], ["B", 0.9642, 0.7543, 0.9182], ["B", 0.7569, 0.0633, 0.8287], ["B", 0.1145, 0.054, 0.947], ["O", 0.1423, 0.9304, 0.7349], ["B", 0.9311, 0.0074, 0.6445], ["B", 0.834, 0.3424, 0.8703], ["O", 0.3096, 0.8343, 0.7368], ["B", 0.544, 0.9758, 0.5109], ["B", 0.0614, 0.0085, 0.7265], ["B", 0.173, 0.6907, 0.5395], ["O", 0.0278, 0.7496, 0.952], ["O", 0.7152, 0.5102, 0.6527], ["O", 0.9154, 0.9094, 0.6618], ["B", 0.1243, 0.6827, 0.9532], ["Mg", 0.0934, 0.6313, 0.8768], ["B", 0.7127, 0.0722, 0.4866], ["B", 0.5962, 0.1244, 0.6312], ["O", 0.8889, 0.893, 0.4553], ["B", 0.2721, 0.031, 0.5669], ["B", 0.6144, 0.5326, 0.6328], ["O", 0.0108, 0.8584, 0.8127], ["B", 0.4157, 0.8601, 0.9442], ["O", 0.9975, 0.0172, 0.6128], ["O", 0.6804, 0.6154, 0.9255], ["B", 0.5287, 0.7435, 0.7993], ["O", 0.4788, 0.7554, 0.7237], ["O", 0.5747, 0.7939, 0.6154], ["O", 0.643, 0.6215, 0.4608], ["B", 0.2401, 0.4859, 0.8588], ["Mg", 0.3417, 0.6286, 0.9132], ["B", 0.9195, 0.154, 0.8563], ["O", 0.4968, 0.5415, 0.9189], ["O", 0.114, 0.1377, 0.9723], ["B", 0.3058, 0.8233, 0.5717], ["B", 0.218, 0.1779, 0.7755], ["O", 0.1391, 0.4793, 0.8758], ["O", 0.8805, 0.0988, 0.6567], ["O", 0.2641, 0.27, 0.5476], ["O", 0.9433, 0.6643, 0.8987], ["B", 0.9438, 0.446, 0.6797], ["O", 0.3448, 0.5009, 0.9541], ["B", 0.6484, 0.7894, 0.8549], ["O", 0.8202, 0.0997, 0.8612], ["B", 0.5852, 0.732, 0.7346], ["Mg", 0.1667, 0.4492, 0.6702], ["B", 0.5746, 0.5884, 0.5662], ["O", 0.0059, 0.1045, 0.8404], ["O", 0.1011, 0.5764, 0.4472], ["O", 0.8545, 0.3782, 0.4532], ["O", 0.6606, 0.7142, 0.7076], ["B", 0.9162, 0.7991, 0.6631], ["O", 0.4748, 0.9689, 0.4815], ["B", 0.4681, 0.469, 0.5258], ["B", 0.4027, 0.9429, 0.8781], ["B", 0.4985, 0.2335, 0.9087], ["O", 0.9625, 0.0098, 0.7417], ["O", 0.8235, 0.7623, 0.4977], ["O", 0.641, 0.5145, 0.8728], ["B", 0.0411, 0.2344, 0.5471], ["O", 0.0429, 0.1871, 0.5832], ["O", 0.5869, 0.1231, 0.9837], ["B", 0.5842, 0.9889, 0.8508], ["O", 0.4724, 0.99, 0.8523], ["B", 0.1884, 0.1491, 0.703], ["O", 0.2599, 0.0862, 0.5982], ["O", 0.4378, 0.9309, 0.9148], ["O", 0.0475, 0.507, 0.5076], ["O", 0.7107, 0.7934, 0.9517], ["O", 0.6718, 0.9325, 0.5846], ["O", 0.0755, 0.6792, 0.5571], ["O", 0.8092, 0.0327, 0.7981], ["O", 0.1325, 0.6015, 0.6725], ["Mg", 0.7809, 0.9894, 0.7418], ["B", 0.5777, 0.9911, 0.5791], ["B", 0.2322, 0.3035, 0.8276], ["B", 0.1009, 0.2113, 0.4812], ["O", 0.2653, 0.7302, 0.5539], ["B", 0.0243, 0.9354, 0.9042], ["O", 0.2278, 0.2098, 0.4845], ["O", 0.5126, 0.4893, 0.5591], ["B", 0.7414, 0.4113, 0.6696], ["O", 0.893, 0.0901, 0.5603], ["B", 0.0319, 0.6287, 0.6647], ["O", 0.5212, 0.4172, 0.9712], ["O", 0.2857, 0.0815, 0.5304], ["B", 0.871, 0.8633, 0.4922], ["O", 0.1844, 0.6687, 0.9225], ["B", 0.0492, 0.394, 0.5096], ["O", 0.2806, 0.3986, 0.8389], ["B", 0.6117, 0.5876, 0.4955], ["O", 0.0266, 0.3452, 0.5437], ["O", 0.5099, 0.513, 0.7464], ["O", 0.0767, 0.3352, 0.4783], ["O", 0.6578, 0.9914, 0.505], ["Mg", 0.0329, 0.37, 0.887], ["O", 0.1449, 0.2543, 0.8464], ["O", 0.7614, 0.7625, 0.5949], ["O", 0.5175, 0.5207, 0.6478], ["O", 0.2418, 0.195, 0.6732], ["O", 0.0593, 0.1699, 0.5166], ["O", 0.4223, 0.7489, 0.9419], ["Mg", 0.8157, 0.6279, 0.6284], ["B", 0.1652, 0.4491, 0.5914], ["O", 0.6077, 0.7262, 0.7732], ["O", 0.0336, 0.3961, 0.6902], ["O", 0.6442, 0.0697, 0.835], ["B", 0.8687, 0.0366, 0.528], ["Mg", 0.1951, 0.2118, 0.6191], ["O", 0.1097, 0.9033, 0.8828], ["O", 0.6544, 0.6094, 0.5304], ["O", 0.5542, 0.7526, 0.8368], ["O", 0.4059, 0.9018, 0.9807], ["Mg", 0.7625, 0.8791, 0.9081], ["O", 0.7338, 0.0895, 0.7029], ["B", 0.5442, 0.1445, 0.9499], ["O", 0.8778, 0.4432, 0.8712], ["Mg", 0.5995, 0.3707, 0.853], ["O", 0.349, 0.4055, 0.4388], ["Mg", 0.7979, 0.5889, 0.8809], ["O", 0.1905, 0.3774, 0.6195], ["B", 0.6729, 0.8265, 0.5989], ["O", 0.4836, 0.3072, 0.8839], ["O", 0.7367, 0.7394, 0.8674], ["O", 0.5315, 0.1927, 0.6535], ["O", 0.7605, 0.0184, 0.9361], ["O", 0.8193, 0.7435, 0.6721], ["B", 0.1067, 0.5783, 0.4857], ["O", 0.799, 0.8374, 0.7311], ["O", 0.1406, 0.6404, 0.9888], ["O", 0.7336, 0.3011, 0.8737], ["O", 0.8423, 0.3934, 0.6831], ["O", 0.5881, 0.1541, 0.9136], ["B", 0.1247, 0.1378, 0.8356], ["O", 0.2981, 0.5831, 0.86], ["O", 0.7037, 0.1132, 0.6361], ["O", 0.8098, 0.4557, 0.9528], ["O", 0.4469, 0.2061, 0.9451], ["O", 0.8256, 0.2577, 0.9533], ["O", 0.6668, 0.1282, 0.4565], ["O", 0.94, 0.5551, 0.6639], ["O", 0.6465, 0.5717, 0.5976], ["O", 0.4853, 0.3197, 0.698], ["Mg", 0.7982, 0.6869, 0.5483], ["O", 0.2335, 0.4583, 0.5594], ["O", 0.022, 0.0303, 0.9248], ["B", 0.0935, 0.7918, 0.8105], ["B", 0.4544, 0.4807, 0.9493], ["O", 0.5794, 0.3959, 0.7998], ["O", 0.1158, 0.6973, 0.8299], ["O", 0.5016, 0.6793, 0.5668], ["O", 0.1422, 0.1175, 0.7948], ["O", 0.4177, 0.7545, 0.7884], ["O", 0.9242, 0.2596, 0.8694], ["B", 0.7611, 0.7697, 0.706], ["O", 0.9827, 0.363, 0.9427], ["Mg", 0.7544, 0.1655, 0.9117], ["O", 0.5424, 0.0737, 0.6019], ["B", 0.4887, 0.7592, 0.5932], ["O", 0.2592, 0.9187, 0.5621], ["B", 0.5445, 0.4527, 0.7728], ["O", 0.0045, 0.7373, 0.6542], ["B", 0.5654, 0.2842, 0.6746], ["B", 0.6036, 0.5545, 0.9049], ["B", 0.8683, 0.3622, 0.9484], ["O", 0.3923, 0.8159, 0.5959], ["O", 0.2729, 0.2594, 0.7948], ["B", 0.0179, 0.5984, 0.5765], ["O", 0.3817, 0.4009, 0.5202], ["O", 0.908, 0.6059, 0.5792], ["O", 0.1906, 0.8118, 0.7872], ["B", 0.6711, 0.6936, 0.9548], ["O", 0.512, 0.9706, 0.5477], ["O", 0.072, 0.1566, 0.4479], ["B", 0.9768, 0.0938, 0.5864], ["O", 0.203, 0.9869, 0.946], ["O", 0.9349, 0.8614, 0.9078], ["B", 0.2946, 0.3778, 0.5433], ["O", 0.0965, 0.0888, 0.701], ["O", 0.6218, 0.6483, 0.987], ["O", 0.244, 0.1676, 0.7379], ["O", 0.518, 0.5159, 0.493], ["Mg", 0.3937, 0.1858, 0.6951], ["O", 0.8966, 0.9295, 0.5227]]}, "definitions": "The barrier for holes is the channel's valence edge less the insulator's, and that for electrons is the insulator's conduction edge less the channel's. By our own rule, the glass's valence edge passes over one filled level for every 20 anions, which in oxides usually puts it 0.2 to 0.7 eV under the highest, and with nitrogen can put it further. Its conduction edge passes over up to as many empty levels that are spread over fewer than ten atoms.", "run_times": ["r²SCAN and HSE06 on the channel's crystal in our DFT code (8 atoms): 52 s on 16 vCPUs (AMD EPYC).", "melt, quench and vibrations of the glass with PET-MAD, 6 runs (132 atoms): 3,527 to 3,620 s each on 4 vCPUs (AMD EPYC).", "r²SCAN relaxation of the glass in our DFT code, 6 runs (132 atoms): 134 to 739 s each on 16 vCPUs (AMD EPYC, Intel Xeon).", "levels of the glass in our DFT code, once with HSE06 and twice with dielectric-dependent PBE0, 6 runs (132 atoms): 233 to 580 s each on 16 vCPUs (AMD EPYC, Intel Xeon).", "melt and quench of the insulator on the channel with PET-MAD, 10 runs (292 atoms): 1,295 to 1,854 s each on 16 vCPUs (AMD EPYC, Intel Xeon).", "r²SCAN relaxation of the stack in our DFT code, 10 runs (292 atoms): 366 to 967 s each on 16 vCPUs (AMD EPYC, Intel Xeon)."]}